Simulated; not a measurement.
{"formula": "BaBi2Ta2O9", "space_group": "I4/mmm", "property": "Seebeck coefficient against doping and temperature", "of": {"carriers": "electrons"}, "method": {"name": "Boltzmann equation at a constant relaxation time, on HSE06's bands with spin–orbit coupling, as our own script fitted them to its levels and r²SCAN's", "program": "The DFT code and BoltzTraP2 26.3.1", "known_error": "In our only tests with gaps over 1 eV in r²SCAN, on three oxides and TiCoSb, whose gaps reach 2.2 eV, it fell short of all 14 measured coefficients, typically by a third. Our checks add no k-points between the lines that a note describes, so a value can occasionally be off by several times what they show, above all where many bands cross near an edge, as in a supercell."}, "notes": ["Each mass is that of one parabolic band with as many electrons and the same conductivity or Seebeck coefficient.", "While one sign of carrier conducts, the coefficient depends on how the relaxation time changes with energy, and not on its length. The second set of values has scattering in proportion to the density of states, which in doped crystals missed measurements by more, nearly always falling short, and sometimes had the wrong sign.", "The highest power factor is sought among the dopings of 10¹⁷ to 10²¹ per cm³ that give the coefficient the carriers' own sign, and leave the Fermi level within 0.5 eV of the gap.", "Doping only moves the Fermi level in the static crystal's bands, which is crude at 10²¹ per cm³. Phonon drag and polarons are left out, and whether the crystal can be so doped or so heated isn't calculated.", "The remaining notes are on the crystal's structure and ground state.", "A real form can lie above another if it is made at high pressure or temperature. DFT can also misrank two forms, as r²SCAN puts rutile above anatase, and hcp Co above bcc.", "With spin–orbit coupling a gap in r²SCAN is usually too narrow, so it needn't be nearer the real one than the gap without."], "caution": "Some of these results are doubtful; see the notes after them.", "structure": {"cell": {"a": 3.936, "c": 24.772}, "sites": [["Ba", "2a", 0, 0, 0], ["Bi", "4e", 0, 0, 0.2013], ["Ta", "4e", 0, 0, 0.411], ["O", "2b", 0, 0, 0.5], ["O", "4d", 0, 0.5, 0.25], ["O", "4e", 0, 0, 0.3357], ["O", "8g", 0, 0.5, 0.0816]], "relaxed_in": "r²SCAN", "starting_structure": "a calculated one from the Materials Project"}, "values": {"net_doping_per_cm3": [1e+18, 1e+19, 1e+20, 1e+21], "seebeck_coefficient_microvolt_per_K": {"300 K": [-533, -338, -162, -28], "600 K": [-625, -427, -234, -57], "900 K": [-667, -469, -272, -87]}, "seebeck_coefficient_with_scattering_by_density_of_states_microvolt_per_K": {"300 K": [-478, -284, -127, -20], "600 K": [-588, -391, -206, -38], "900 K": [-636, -438, -244, -55]}, "seebeck_coefficient_by_axis_microvolt_per_K": {"a": {"300 K": [-550, -354, -172, -29], "600 K": [-634, -436, -240, -58], "900 K": [-673, -474, -276, -88]}, "c": {"300 K": [-447, -248, -52, null], "600 K": [-504, -305, -104, null], "900 K": [-538, -339, -137, null]}}, "conductivity_over_relaxation_time_1e18_per_ohm_m_s": {"300 K": [0.023, 0.23, 2.3, 26], "600 K": [0.024, 0.24, 2.4, 25], "900 K": [0.025, 0.25, 2.5, 24]}, "conductivity_over_relaxation_time_by_axis_1e18_per_ohm_m_s": {"a": {"300 K": [0.029, 0.29, 3.1, 39], "600 K": [0.033, 0.34, 3.5, 38], "900 K": [0.035, 0.35, 3.6, 36]}, "c": {"300 K": [0.012, 0.11, 0.61, null], "600 K": [0.0051, 0.049, 0.35, null], "900 K": [0.0029, 0.028, 0.22, null]}}, "fermi_level_above_the_conduction_band_bottom_eV": {"300 K": [-0.09, -0.03, 0.05, 0.29], "600 K": [-0.24, -0.12, 0.01, 0.28], "900 K": [-0.41, -0.23, -0.04, 0.27]}, "conductivity_mass_in_electron_masses": {"300 K": [1.2, 1.2, 1.2, 1.1], "600 K": [1.2, 1.2, 1.2, 1.1], "900 K": [1.1, 1.1, 1.1, 1.2]}, "seebeck_mass_in_electron_masses": {"300 K": [1.4, 1.4, 1.5, 0.95], "600 K": [1.4, 1.4, 1.4, 0.97], "900 K": [1.3, 1.3, 1.3, 1.0]}, "highest_power_factor_over_relaxation_time_1e10_W_per_m_K2_s": {"300 K": 6.6, "600 K": 16, "900 K": 24}, "doping_at_that_power_factor_per_cm3": {"300 K": 2e+20, "600 K": 3e+20, "900 K": 4e+20}, "seebeck_coefficient_at_that_power_factor_microvolt_per_K": {"300 K": -109, "600 K": -150, "900 K": -162}, "gap_of_these_bands_eV": 3.06}, "ground_state": {"method": "r²SCAN", "program": "dft", "energy_above_hull_meV_per_atom": 17, "magnetic_order": "none"}, "notes_on_the_results": {"notes": ["The bands are r²SCAN's, corrected by a fit to HSE06's own levels at 36 k-points. Near the edges the fit misses a point that is left out of it by about 4 meV, on average.", "The bands have a gap of 3.06 eV, against a gap of 2.16 eV in r²SCAN with spin–orbit coupling.", "The sums count the calculated bands' states within 1.2 eV of the band edges, with BoltzTraP2's limit on the Fermi function's argument (fd._FD_XMAX) set to 60. For the second set, our script finds the mean squared velocity at each energy in bins of 0.005 meV, on up to eight randomly shifted k-meshes.", "BoltzTraP2 interpolated the bands from 338 k-points that symmetry leaves distinct, and misses further points near the edges by about 1 meV. The crystal's lattice planes lie up to 12.4 Å apart, so each k-point near a band edge was put on a line of 16 across the zone, at right angles to those planes. As a check, the sums were repeated with lines of half as many, and with a Fourier series that is smoother from one line to the next, each time with other random shifts. That changes the given tables of Seebeck coefficients and conductivities by 1% or less, with a coefficient's size taken as at least 86 μV/K and at most 500. The values along an axis are null wherever it conducts under 2% as well as the best, since the fit's errors of a few meV can exceed the bands' own dispersion along it.", "The values without an axis are for grains of all orientations side by side. It can conduct under 5% as well along c as it does at best, so the coefficient there is of little use.", "The remaining notes are on the crystal's structure and ground state.", "The crystal lies 17 meV per atom above another structure of this formula, one built by analogy with a form of BaBi₂Nb₂O₉, in space group Cmc2_1.", "Without spin–orbit coupling, a wide gap in r²SCAN of an oxide of Bi is typically within about 10% of the measured edge of absorption."]}, "run_times": {"this_property": ["r²SCAN+SOC single point with band energies, 7 runs (14 atoms, 49 k-points): from 11 s (bands at 13 k-points) to 47 s (bands at 86 k-points) on 16 vCPUs, summing to 2.8 min.", "r²SCAN+SOC single point with band energies, 2 runs (14 atoms, 49 k-points): 16 s (bands at 2 k-points) and 18 s (bands at 5 k-points) on 4 vCPUs (AMD EPYC).", "Gaussian-process model of a hybrid's correction to the bands, 3 runs: 1 to 2 s each on 4 vCPUs, summing to 5 s.", "HSE06+SOC single point with band energies, 2 runs (14 atoms, 25 k-points, light settings): 1.7 min (bands at 12 k-points) and 2.0 min (bands at 18 k-points) on 16 vCPUs (AMD EPYC).", "BoltzTraP2, band interpolation and Boltzmann transport, 3 runs (14 atoms, 12 bands): from 28 s (188 irreducible k-points) to 49 s (338 irreducible k-points) on 4 vCPUs (Intel Xeon), summing to 1.8 min.", "Together these used 1.9 vCPU-hours."]}}